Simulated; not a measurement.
{"formula": "Ba2Pt8P", "space_group": "Amm2", "property": "Bader charges", "method": {"name": "r²SCAN, with Bader's analysis of the density", "program": "our DFT code", "known_error": "In our tests on over 100 crystals, our DFT code's and VASP's mean charges of an element differed by 0.01 e in the median, and by about 0.3 e at most, in perchlorates, where our DFT code's match a calculation with all the electrons."}, "notes": ["Sites are numbered by element in the order of the structure's list, and are given only where an element's atoms differ by 0.05 e or more.", "A Bader charge is not an oxidation state: in a salt it's usually smaller, and in an alloy it also counts how the atoms share the space.", "Our own script averages the atoms' charges, and gives any maximum of the density on a bond between two like atoms of a non-metal or metalloid to those atoms.", "Electrons between the atoms, as in an electride, count as an atom's unless the density has a maximum there.", "The values leave out spin–orbit coupling."], "structure": {"cell": {"a": 4.246, "b": 18.145, "c": 5.547}, "sites": [["Ba", "4d", 0, 0.1219, 0], ["Pt", "2a", 0, 0, 0.4893], ["Pt", "2b", 0.5, 0, 0.8778], ["Pt", "4d", 0, 0.2007, 0.4997], ["Pt", "4e", 0.5, 0.1092, 0.4974], ["Pt", "4e", 0.5, 0.2491, 0.7518], ["P", "2b", 0.5, 0, 0.2889]], "relaxed_in": "r²SCAN", "starting_structure": "a calculated one, made by putting other elements into a structure from the Materials Project or the Crystallography Open Database and relaxing it with the learned potential PET-OMat"}, "values": {"mean_charges_e": {"Ba": 1.34, "Pt": -0.37, "P": 0.25}, "charges_of_unlike_sites_e": {"Pt1": -0.32, "Pt2": -0.6, "Pt3": -0.34, "Pt4": -0.35, "Pt5": -0.32}, "mean_basin_volumes_Å3": {"Ba": 21.8, "Pt": 19.6, "P": 13.0}}, "ground_state": {"method": "r²SCAN", "program": "our DFT code", "energy_above_hull_meV_per_atom": 0, "magnetic_order": "none"}, "run_times": {"this_property": ["Our DFT code, r²SCAN single point with Bader charges (11 atoms, 432 k-points): 79 s on 4 vCPUs (AMD EPYC)."]}}